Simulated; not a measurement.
{"formula": "Sc2SbS", "space_group": "Pnma", "property": "barrier to an atom's migration", "of": {"atom": "S", "mechanism": "vacancy", "path": "the easiest"}, "method": {"name": "r²SCAN in a supercell, on paths from nudged elastic bands in the learned potential PET-MAD", "program": "The DFT code, with UPET 0.3.1 and ASE 3.30 for the paths", "known_error": ""}, "notes": ["The barrier is the least energy, above the lowest form of one isolated vacancy, at which the hops that were found join into an endless path. The energy to make the vacancy, its binding to other defects, and zero-point motion are left out.", "The supercell has 64 atoms and repeats every 10.4 Å, with the crystal's lattice held. The vacancy is neutral, since the crystal is a metal.", "The potential's own figures and the size corrections come from structures that the learned potential PET-MAD relaxed and DFT didn't. The potential was trained on r²SCAN.", "Each energy has its own size correction, for the strain between the defect and its periodic copies, which the potential finds in a cell of 256 atoms.", "The search follows a limited number of forms and hops, and can miss a lower path.", "Fixed settings of the search for hops, unless a run says otherwise: BFGS relaxes the defect's forms to 0.015 eV/Å or for 150 steps, whichever comes first. Each hop is first relaxed halfway along, in up to 5 of the roomiest ways past the atoms in between. Only hops that may bear on a barrier, and a few more, get a band, by one of those ways. Another way gets one only if its middle lies below that band's top, so a lower way can be missed. A band starts with 5 to 9 images between its ends, and has springs of 1 eV/Å² and the improved tangent. FIRE moves it to 0.3 eV/Å or for 25 steps, and then, with its top image climbing and looser limits for the others, to 0.04 eV/Å or for 80 steps. A band that passes a resting place is split there. A top image that hasn't settled is then moved on its own, by BFGS. A hop is given up if its ends relax to other places, if over 0.12 eV/Å is left on its top image, or if an atom jumps over 2.2 Å between images. In a larger cell BFGS relaxes each form and saddle to 0.01 eV/Å or for 110 steps, with a saddle kept from moving along its unstable mode, or along its band if none is found. It counts as lost there if its fastest atom's distance to one of its 4 nearest neighbours changes by over 0.3 Å. Any band still running 120 minutes into the search is stopped, and so is any relaxation at 180 minutes.", "Fixed settings of the denser bands in PET-MAD: up to 12 hops that still have no saddle, and may decide the easiest path or the barrier that was asked for, get such bands from two starts, and keep the lower. Those have 7 to 35 images between their ends, whatever number the run has set, and springs of 5 eV/Å². FIRE moves them whole for up to 250 steps, and only then do their top images climb, by BFGS. They are given up 220 minutes into the search, and in this potential the search's other two limits on time are 180 minutes longer than usual.", "Fixed settings of DFT's correction of a hop: it takes up to 10 quasi-Newton steps, which start from the potential's force constants and move no atom over 0.2 Å. They end once the next is predicted to change the energy by under 0.02 eV, or 0.06 after the last that is allowed, and that change is added. A saddle whose first forces reach 0.15 eV/Å (rms) is also tested by a step off it, if any step is left.", "The values leave out spin–orbit coupling."], "structure": {"cell": {"a": 6.696, "b": 3.995, "c": 13.206}, "sites": [["Sc", "4c", 0.1611, 0.25, 0.2432], ["Sc", "4c", 0.2381, 0.25, 0.5052], ["Sb", "4c", 0.0932, 0.25, 0.8586], ["S", "4c", 0.4185, 0.25, 0.1033]], "relaxed_in": "r²SCAN", "starting_structure": "a calculated one from the Open Quantum Materials Database"}, "values": {"barrier_eV": 2.75, "path_crosses_the_crystal": "along b", "hops_calculated_in_DFT": [{"between": "two S sites", "length_Å": 3.99, "direction": "along b", "saddle_above_the_lowest_form_eV": 2.75}], "neighbours_of_the_moving_atom": {"at_the_limiting_saddle": "5 Sc at 2.44 to 2.71 Å and 2 Sb at 2.95 to 3.35 Å", "nearest_other_atom_there": "S at 3.60 Å", "nearest_Sc_there_had_they_not_moved": "2.35 to 2.87 Å", "nearest_Sc_when_it_is_on_its_lattice_site": "5 at 2.53 to 2.60 Å"}, "size_correction_in_the_barrier_eV": -0.03, "by_the_learned_potential_alone": {"barrier_eV": 2.18, "energies_along_the_limiting_hop_without_size_correction_eV": [0.0, 0.52, 1.41, 2.03, 2.21, 2.01, 1.41, 0.51, 0.0], "limiting_hop_bows_by_Å": 0.6}}, "ground_state": {"method": "r²SCAN", "program": "dft", "energy_above_hull_meV_per_atom": 0, "magnetic_order": "none"}, "notes_on_the_results": {"notes": ["On the potential's vacancy and saddle, r²SCAN found forces of 0.13 eV/Å (rms). Relaxing them in r²SCAN moved atoms by up to 0.17 Å. That took 1 step for the vacancy and 1 step for the saddle.", "Of 3 candidate hops, the potential has a finished band for 2. The search dropped 1 of the 3 beforehand, for lying over about 5 eV halfway or for sliding to another resting place. With no correction for the cell's size, it has the limiting hop's top at 2.21 eV. The lowest hop that this calculation left to the potential is one of 3.55 Å, with its top at 2.66 eV.", "No barrier is given for all three directions, since the search in the learned potential found no path in all three directions among the hops of up to 6.3 Å that it screened. It dropped 1 of those, for lying over about 5 eV halfway or for sliding to another resting place. Longer hops weren't tried.", "In the supercell the potential has 2.21 eV for the saddle that limits its own easiest path, and on the same structures, with no atom moved, a second potential, PET-OMat, has 2.22 eV."]}, "run_times": {"this_property": ["The learned potential PET-MAD, relaxations and nudged elastic bands for a vacancy's hops, then single points of the smaller cell in PET-OMat (63 atoms, at least 2 paths, minima and saddles relaxed again with 255 atoms): 80 s on 16 vCPUs (Intel Xeon).", "The learned potential PET-MAD, finite-difference Hessian to precondition DFT's steps, 2 runs (63 atoms): 51 to 53 s each on 4 vCPUs (AMD EPYC).", "r²SCAN single point, 4 runs (63 atoms, 36 k-points): 92 s to 2.1 min each on 16 vCPUs (Intel Xeon), summing to 7.2 min.", "Together these used 2.4 vCPU-hours."]}}